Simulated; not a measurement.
{"formula": "Sc2SbSe", "space_group": "Pnma", "property": "surface energy and work function", "of": {"face": "(1 0 1)", "termination": "Se, with Sc at 0.71 Å beneath it as cut"}, "method": {"name": "r²SCAN on a slab", "program": "dft", "known_error": "In our r²SCAN tests, work functions were 0.2 eV too low on average and up to 0.7 (37 faces of 16 crystals), and five elements' mean surface energies within 21% of measurement; compounds' are untested."}, "notes": ["The surface stress is rough: in our test on one face of a metal, it went from 0.8 to 1.9 N/m with the mesh and the thickness.", "The cut isn't flat, but goes round some atoms.", "The cut breaks 9.8 Sc–Se (2.69 to 2.72 Å), 6.5 Sc–Sb (3.04 Å) and 6.5 Sc–Sc (3.43 to 3.57 Å) bonds per nm², for the two new faces together.", "The slab is bare and stoichiometric. A learned potential (PET-OMat) chose its cut and starting positions, from which r²SCAN relaxed it. A reconstruction may have been missed, and no other thickness was tried.", "The values leave out spin–orbit coupling."], "caution": "The crystal's structure or ground state is in some doubt; see the notes after the results.", "values": {"surface_energy_J_per_m2": 0.81, "work_function_eV": 3.95, "tensile_surface_stress_averaged_over_directions_N_per_m": 0.9, "outer_atoms_move_out_from_slab_middle_A": {"Se": 0.07}}, "structure": {"cell": {"a": 6.841, "b": 4.03, "c": 13.578}, "sites": [["Sc", "4c", 0.1589, 0.25, 0.2434], ["Sc", "4c", 0.2594, 0.25, 0.5012], ["Sb", "4c", 0.0929, 0.25, 0.8557], ["Se", "4c", 0.4167, 0.25, 0.101]], "relaxed_in": "r²SCAN", "starting_structure": "a guess, made by putting other elements into another crystal's structure, and relaxing or resizing it with learned potentials", "slab": {"atoms": 32, "thickness_A": 12.2, "surface_cell": {"a": 4.03, "b": 15.2, "gamma": 90.0}}}, "ground_state": {"method": "r²SCAN", "program": "dft", "energy_above_hull_meV_per_atom": 0, "magnetic_order": "none"}, "notes_on_the_results": {"notes": ["The remaining notes are on the crystal's structure and ground state.", "Learned potentials relaxed some other structures of this formula and put them higher, and DFT didn't calculate them, so one may still be lower."]}, "run_times": {"this_property": ["The learned potential PET-OMat, first guess at the structure, which DFT may not use (16 atoms): 5 s on 4 vCPUs (AMD EPYC).", "The learned potential PET-OMat, screening and relaxations of candidate slabs, 3 runs (at most 112 atoms): from 28 s (1 face) to 2.7 min (15 faces) on 16 vCPUs, summing to 4.2 min.", "r²SCAN relaxation in a fixed cell, 4 runs (cell with vacuum): from 34 s (16 atoms, 54 k-points, 5 steps) to 57 s (32 atoms, 27 k-points, 6 steps) on 16 vCPUs (Intel Xeon), summing to 2.9 min.", "r²SCAN single point, 7 runs: from 33 s (16 atoms, 560 k-points) to 74 s (32 atoms, 56 k-points, cell with vacuum) on 16 vCPUs (Intel Xeon), summing to 6.1 min.", "Together these used 3.5 vCPU-hours.", "These runs were for 4 cuts of its faces together."]}}